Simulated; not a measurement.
{"material": "amorphous SiO₂/largely crystalline HfO₂ with an oxide layer of 75% Ta and 25% B", "family": "dipole layers between amorphous silica and largely crystalline hafnia", "design": {"dopant": "Ta", "codopant": "B", "share": 25}, "added_cations_1e14_per_cm2": {"B": 1.81, "Ta": 5.44}, "method": "Learned potentials made this structure. NEP89 quenched the two films, and PET-MAD relaxed them, and then, with every mass set to 25 u, melted the middle of the stack at 5000 K, held it at 3200 K for 4.5 ps, cooled it to 1400 K in 9 ps and then to 100 K, and relaxed it. r²SCAN at 500 eV (PAW, Γ point, dipole correction) then relaxed it for up to 12 steps, towards 0.12 eV/Å. Atoms tagged 0 stayed where the potentials put them, and those tagged 2 moved as one body. The undoped stacks' and crystalline oxides' values were calculated beforehand in the DFT code, with the same PAW files. A threshold shift is the vacuum step of a blank, which is the same stack with a layer of HfO₂, less this stack's.", "check_against_measurements": "This method missed its check: for six elements, differences between mean shifts were 0.32 V off, where 0.25 was allowed and predicting no change gives 0.44. That supports a large change's direction, and not its size. The other quantities are unchecked.", "limits": "There is no silicon channel, gate metal or fixed charge, and the layer was put at the interface by hand. The potentials have no explicit long-range electrostatics. PET-MAD's energies favour large dipoles more than r²SCAN's do, so it probably exaggerates differences between layers. The slab's free faces can set its gap. The melt's height is fixed by an assumed volume for each oxide, which the added thickness mostly repeats.", "note": "This is one small glass. Its step scatters from glass to glass by 0.6 to 1.2 V, depending on the layer, so only the mean of many is a prediction. A state's shares are as the DFT code divides it among the atoms, and another division would give other shares.", "zero_of_the_shifts": "The blank only adds HfO₂ to HfO₂, which should shift nothing, yet its vacuum step lies 0.26 ± 0.05 V from that of the stack with no layer, for an unknown cause. So the zero of these shifts is unsure by about that much, and those from the blank were mostly more negative than the measured ones. This layer's mean shift is negative from the blank and positive from the stack with no layer, so the calculation doesn't show which way it moves a threshold.", "threshold_shift_of_all_cells_V": {"mean": -0.189, "standard_error": 0.071, "cells": 127, "mean_from_the_stack_with_no_layer": 0.075}, "r2SCAN": {"vacuum_step_hafnia_less_silica_eV": -1.27, "slab_gap_eV": 3.726, "highest_filled_state_shares": {"Si": 0.0, "O": 0.95, "Hf": 0.05, "Ta": 0.0, "B": 0.0}, "lowest_empty_state_shares": {"Si": 0.01, "O": 0.34, "Hf": 0.06, "Ta": 0.58, "B": 0.02}, "threshold_shift_V": -1.035, "largest_force_left_eV_per_angstrom": 0.086, "dopants": {"B": {"effective_coordination_number": 2.92, "oxygen_bond_angstrom": 1.38, "share_of_its_oxygens_on_Si": 0.33, "share_of_its_oxygens_on_Hf": 0.33}, "Ta": {"effective_coordination_number": 4.92, "oxygen_bond_angstrom": 1.928, "share_of_its_oxygens_on_Si": 0.33, "share_of_its_oxygens_on_Hf": 0.48}}, "Si_O_Si_bridges": 40, "oxygens_on_one_Si": 16, "O_O_bonds": 0}, "structure_from_the_learned_potentials": {"cell_angstrom": [10.5, 10.5, 30.0], "elements": "Si O Si Si Si O O Si O O Si O O O O O Si O Si O O O O Si O Si Si O O O O Si O O O Si Si Si O O O Si Si Si Si O Si O O O O O O Si O O Si O O O O O O O O O Si O O Si O O Hf Hf O O O O Hf O Hf O O O O O O O Hf O O O O Hf Hf O O O Hf Hf O O Hf Hf O O O Hf O O O O O O O Hf Hf O Hf O O O O O O O O Hf O Hf O Hf Hf O O Hf O Hf O Hf O Hf Hf O Ta O B B O Ta O O O Ta O O Ta O O O O O O O O Ta O O Ta O", "tags": "00010100000110000111010101100011010000111011011010101100001101001110101121222121112211121121222212212221221122112221221111221112121121122122111111111111111111111111111111", "positions_angstrom": [[4.517, 4.554, 6.449], [3.075, 4.313, 7.142], [4.161, 9.939, 6.466], [6.652, 9.164, 12.416], [8.043, 7.101, 6.531], [3.884, 1.08, 10.528], [4.951, 3.144, 5.792], [3.866, 0.668, 8.947], [1.1, 3.578, 8.809], [8.564, 9.489, 8.897], [5.426, 1.963, 6.809], [8.192, 7.794, 16.274], [1.653, 6.117, 11.003], [9.339, 2.092, 8.537], [1.422, 2.11, 6.701], [8.844, 5.83, 5.935], [1.598, 0.598, 7.282], [5.902, 0.097, 12.49], [2.978, 2.009, 11.568], [7.976, 9.145, 11.472], [9.036, 8.365, 6.593], [4.138, 5.947, 11.77], [6.899, 2.22, 7.375], [7.037, 7.671, 15.165], [2.257, 0.732, 8.76], [5.593, 6.475, 11.407], [9.186, 9.545, 10.452], [7.51, 6.721, 8.029], [4.508, 1.939, 8.163], [8.569, 0.456, 6.64], [10.078, 9.96, 14.759], [10.273, 1.836, 11.7], [5.689, 4.797, 7.556], [4.019, 9.721, 14.124], [2.621, 10.382, 6.246], [6.006, 6.187, 8.328], [9.541, 4.578, 6.65], [8.461, 1.982, 7.156], [5.662, 8.046, 11.769], [5.764, 6.123, 9.867], [9.677, 0.514, 10.944], [9.264, 9.726, 7.43], [2.744, 5.146, 11.787], [10.3, 0.48, 16.002], [1.624, 3.633, 7.256], [1.398, 1.632, 11.716], [1.939, 2.568, 16.871], [5.227, 0.574, 5.994], [6.846, 5.709, 12.092], [0.638, 4.596, 6.391], [9.635, 6.27, 11.47], [5.017, 7.252, 7.607], [10.459, 8.482, 10.562], [4.753, 0.546, 13.579], [9.304, 4.631, 8.284], [4.519, 5.859, 5.458], [5.155, 7.275, 5.98], [0.322, 10.137, 7.475], [6.983, 8.753, 13.954], [3.754, 1.672, 12.959], [6.736, 7.377, 5.597], [5.534, 7.563, 15.731], [4.384, 8.617, 5.559], [4.37, 9.854, 8.105], [0.367, 5.427, 20.818], [9.902, 3.183, 10.776], [0.486, 7.196, 11.439], [8.979, 3.137, 6.134], [9.092, 4.306, 16.215], [10.008, 3.449, 9.169], [2.971, 3.627, 11.235], [1.003, 7.809, 12.886], [3.632, 2.883, 23.022], [1.767, 6.792, 20.308], [8.875, 1.472, 22.537], [3.634, 1.511, 24.496], [1.884, 4.001, 22.72], [3.34, 0.367, 19.935], [0.133, 2.886, 23.018], [7.142, 2.457, 20.696], [5.114, 1.465, 20.432], [3.485, 2.161, 16.542], [5.38, 1.472, 22.536], [3.63, 6.77, 24.467], [1.782, 8.668, 19.144], [1.675, 4.13, 16.549], [8.448, 10.168, 19.732], [1.887, 9.257, 22.708], [4.772, 6.041, 18.488], [7.268, 7.756, 20.909], [7.132, 4.331, 24.541], [0.361, 6.47, 18.318], [3.629, 4.328, 24.542], [0.135, 8.141, 22.988], [5.38, 5.479, 24.106], [8.88, 3.998, 22.726], [7.028, 0.506, 17.183], [3.638, 9.567, 24.526], [8.885, 0.216, 24.114], [10.381, 9.221, 19.11], [5.38, 3.999, 22.73], [0.134, 4.331, 24.535], [7.135, 8.137, 22.992], [1.933, 6.015, 17.046], [0.131, 6.771, 24.46], [5.378, 6.726, 22.514], [3.587, 2.704, 20.912], [9.218, 6.293, 20.476], [5.389, 9.255, 22.711], [1.884, 6.73, 22.51], [0.053, 2.719, 20.887], [7.193, 6.068, 14.658], [7.129, 1.513, 24.498], [0.136, 9.568, 24.526], [0.134, 1.512, 24.487], [9.012, 1.542, 20.378], [3.636, 8.138, 22.99], [7.129, 6.771, 24.469], [6.978, 3.745, 18.606], [4.419, 5.038, 16.852], [8.57, 4.974, 19.071], [2.809, 5.632, 19.0], [8.876, 6.727, 22.511], [7.139, 9.568, 24.532], [8.725, 7.734, 18.804], [10.484, 7.959, 20.822], [8.46, 2.068, 18.353], [1.884, 5.479, 24.099], [0.302, 0.342, 20.183], [7.129, 2.884, 23.023], [5.423, 2.118, 18.604], [3.77, 8.523, 15.694], [8.882, 5.478, 24.101], [10.248, 10.162, 17.37], [7.164, 3.547, 14.331], [5.387, 0.216, 24.115], [1.888, 1.474, 22.535], [9.056, 6.165, 17.205], [8.884, 9.256, 22.709], [1.888, 0.217, 24.112], [3.604, 7.815, 20.695], [1.826, 1.761, 20.31], [3.805, 9.072, 19.11], [1.774, 8.843, 15.552], [8.526, 5.936, 12.949], [6.856, 5.528, 17.296], [3.293, 5.509, 14.309], [8.092, 1.312, 17.251], [4.349, 10.077, 17.124], [7.107, 8.79, 19.447], [5.686, 4.761, 19.635], [5.655, 7.895, 18.592], [9.119, 7.468, 13.754], [0.313, 8.179, 14.62], [1.66, 2.267, 18.426], [0.184, 6.679, 15.847], [5.95, 4.776, 15.657], [8.901, 1.475, 16.031], [2.372, 5.098, 13.373], [5.72, 10.048, 19.937], [3.382, 7.583, 17.535], [6.312, 3.133, 16.636], [4.544, 4.923, 14.356], [9.632, 2.055, 13.202], [0.963, 1.611, 15.917], [5.164, 1.304, 16.77], [2.937, 6.53, 15.165], [9.615, 4.603, 13.635], [8.894, 3.185, 14.697], [5.469, 1.196, 14.905]]}, "structure_after_r2SCAN": {"cell_angstrom": [10.5, 10.5, 30.0], "elements": "Si O Si Si Si O O Si O O Si O O O O O Si O Si O O O O Si O Si Si O O O O Si O O O Si Si Si O O O Si Si Si Si O Si O O O O O O Si O O Si O O O O O O O O O Si O O Si O O Hf Hf O O O O Hf O Hf O O O O O O O Hf O O O O Hf Hf O O O Hf Hf O O Hf Hf O O O Hf O O O O O O O Hf Hf O Hf O O O O O O O O Hf O Hf O Hf Hf O O Hf O Hf O Hf O Hf Hf O Ta O B B O Ta O O O Ta O O Ta O O O O O O O O Ta O O Ta O", "tags": "00010100000110000111010101100011010000111011011010101100001101001110101121222121112211121121222212212221221122112221221111221112121121122122111111111111111111111111111111", "positions_angstrom": [[4.517, 4.554, 6.449], [3.075, 4.313, 7.142], [4.161, 9.939, 6.466], [6.721, 9.06, 12.384], [8.043, 7.101, 6.531], [3.926, 0.998, 10.527], [4.951, 3.144, 5.792], [3.866, 0.668, 8.947], [1.1, 3.578, 8.809], [8.564, 9.489, 8.897], [5.426, 1.963, 6.809], [8.17, 7.608, 16.191], [1.706, 6.008, 10.898], [9.339, 2.092, 8.537], [1.422, 2.11, 6.701], [8.844, 5.83, 5.935], [1.598, 0.598, 7.282], [5.957, -0.015, 12.439], [3.036, 1.937, 11.559], [8.062, 9.073, 11.471], [9.036, 8.365, 6.593], [4.148, 5.899, 11.812], [6.899, 2.22, 7.375], [7.036, 7.477, 15.066], [2.257, 0.732, 8.76], [5.612, 6.372, 11.394], [9.242, 9.468, 10.421], [7.51, 6.721, 8.029], [4.508, 1.939, 8.163], [8.569, 0.456, 6.64], [10.063, 9.764, 14.634], [10.328, 1.757, 11.65], [5.689, 4.797, 7.556], [4.063, 9.55, 14.038], [2.621, 10.382, 6.246], [6.006, 6.187, 8.328], [9.541, 4.578, 6.65], [8.461, 1.982, 7.156], [5.745, 7.938, 11.735], [5.693, 6.059, 9.844], [9.787, 0.423, 10.883], [9.264, 9.726, 7.43], [2.784, 5.043, 11.707], [10.249, 0.273, 15.889], [1.624, 3.633, 7.256], [1.452, 1.602, 11.702], [1.888, 2.352, 16.752], [5.227, 0.574, 5.994], [6.869, 5.548, 11.994], [0.638, 4.596, 6.391], [9.686, 6.113, 11.377], [5.017, 7.252, 7.607], [10.485, 8.361, 10.468], [4.788, 0.395, 13.519], [9.304, 4.631, 8.284], [4.519, 5.859, 5.458], [5.155, 7.275, 5.98], [0.322, 10.137, 7.475], [7.018, 8.623, 13.919], [3.788, 1.545, 12.946], [6.736, 7.377, 5.597], [5.514, 7.314, 15.581], [4.384, 8.617, 5.559], [4.37, 9.854, 8.105], [0.276, 5.183, 20.692], [9.926, 3.124, 10.771], [0.516, 7.065, 11.334], [8.979, 3.137, 6.134], [9.079, 4.093, 16.154], [10.008, 3.449, 9.169], [3.087, 3.536, 11.156], [1.024, 7.663, 12.784], [3.541, 2.613, 22.893], [1.677, 6.535, 20.175], [8.784, 1.202, 22.408], [3.543, 1.241, 24.368], [1.794, 3.731, 22.591], [3.268, 0.148, 19.775], [0.042, 2.617, 22.889], [7.066, 2.21, 20.589], [5.043, 1.228, 20.311], [3.428, 1.9, 16.451], [5.29, 1.203, 22.407], [3.539, 6.501, 24.338], [1.716, 8.434, 19.025], [1.662, 3.912, 16.402], [8.387, 9.92, 19.623], [1.796, 8.988, 22.579], [4.691, 5.806, 18.415], [7.184, 7.525, 20.779], [7.042, 4.062, 24.412], [0.319, 6.26, 18.211], [3.538, 4.059, 24.414], [0.045, 7.871, 22.86], [5.29, 5.209, 23.977], [8.79, 3.728, 22.597], [6.988, 0.25, 17.082], [3.547, 9.297, 24.398], [8.794, -0.053, 23.985], [10.318, 8.977, 18.989], [5.289, 3.729, 22.601], [0.044, 4.061, 24.406], [7.044, 7.868, 22.864], [1.897, 5.8, 16.913], [0.041, 6.501, 24.331], [5.287, 6.456, 22.385], [3.508, 2.456, 20.782], [9.13, 6.054, 20.365], [5.299, 8.986, 22.582], [1.794, 6.461, 22.381], [-0.031, 2.466, 20.761], [7.215, 5.883, 14.548], [7.039, 1.243, 24.369], [0.046, 9.299, 24.398], [0.043, 1.242, 24.358], [8.934, 1.289, 20.265], [3.546, 7.869, 22.861], [7.039, 6.502, 24.34], [6.94, 3.524, 18.473], [4.386, 4.846, 16.749], [8.515, 4.745, 18.951], [2.73, 5.384, 18.864], [8.786, 6.458, 22.382], [7.048, 9.298, 24.403], [8.657, 7.488, 18.693], [10.406, 7.71, 20.692], [8.397, 1.832, 18.237], [1.793, 5.209, 23.97], [0.238, 0.103, 20.039], [7.039, 2.615, 22.894], [5.395, 1.881, 18.487], [3.768, 8.324, 15.585], [8.791, 5.209, 23.972], [10.206, 9.931, 17.242], [7.176, 3.373, 14.233], [5.296, -0.053, 23.986], [1.797, 1.205, 22.406], [9.028, 5.966, 17.106], [8.794, 8.986, 22.58], [1.797, -0.053, 23.983], [3.533, 7.552, 20.555], [1.75, 1.528, 20.175], [3.728, 8.836, 18.995], [1.782, 8.664, 15.439], [8.56, 5.751, 12.849], [6.83, 5.324, 17.177], [3.275, 5.308, 14.206], [8.043, 1.069, 17.14], [4.33, 9.835, 17.011], [7.035, 8.56, 19.316], [5.631, 4.502, 19.503], [5.59, 7.649, 18.475], [9.129, 7.288, 13.656], [0.319, 7.997, 14.517], [1.571, 2.065, 18.299], [0.165, 6.498, 15.748], [5.931, 4.598, 15.554], [8.85, 1.251, 15.927], [2.349, 4.898, 13.27], [5.644, 9.804, 19.834], [3.328, 7.363, 17.413], [6.251, 2.932, 16.517], [4.524, 4.723, 14.255], [9.662, 1.896, 13.14], [0.907, 1.406, 15.796], [5.123, 1.083, 16.684], [2.909, 6.332, 15.048], [9.628, 4.436, 13.584], [8.894, 2.999, 14.625], [5.511, 1.033, 14.835]]}, "run_times": ["melt and quench of 2 cells with the learned potential PET-MAD, 64 runs (170 atoms): 2,229 to 7,857 s each on 4 vCPUs (AMD EPYC, Intel Xeon).", "r²SCAN relaxation, 128 runs (170 atoms): 117 to 1,176 s each on 16 vCPUs (AMD EPYC, Intel Xeon).", "HSE06 single point, 4 runs (170 atoms): 427 to 1,407 s each on 16 vCPUs (AMD EPYC, Intel Xeon)."]}